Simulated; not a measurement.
{"formula": "Na6AlF12", "space_group": "R-3", "property": "electric field gradients and quadrupole couplings", "method": {"name": "r²SCAN", "program": "dft", "known_error": "In our tests on 74 crystals, none a known magnet or with a U, 83 quadrupole couplings lay typically 10% from the measured ones, but small ones can be far off, and in four salts with nearly degenerate d orbitals Fe's Mössbauer splittings were mostly 1.6 to 3 times too large."}, "notes": ["The gradients are for atoms at rest. Vzz is the tensor's principal value of largest size. A coupling is the size of eQVzz/h, for the isotope's tabulated quadrupole moment Q (Stone, IAEA, INDC(NDS)-0833, 2021). A site's number counts its element's sites in the structure's order.", "The gradients are those of the magnetic state, whose order, uneven filling of the orbitals or slight distortion can give a site a gradient or an asymmetry that the structure's symmetry forbids. Where it makes a site's atoms differ, the largest is given. An NQR line leaves out the hyperfine field of that order, which would split it.", "The remaining notes are on the crystal's structure and ground state.", "Where the moments lie on non-metals, the gap in r²SCAN can be far narrower than a hybrid functional's.", "r²SCAN can choose the wrong magnetic order, or give one to a crystal that really has none."], "structure": {"cell": {"a": 9.597, "c": 9.071}, "sites": [["Na", "18f", 0.0562, 0.4747, 0.3279], ["Al", "3a", 0, 0, 0], ["F", "18f", 0.0418, 0.1748, 0.89], ["F", "18f", 0.0799, 0.2503, 0.3954]], "relaxed_in": "r²SCAN", "starting_structure": "a calculated one from the Alexandria database"}, "values": {"sites": {"Na": {"Vzz_1e21_V_per_m2": 0.81, "asymmetry": 0.25, "isotope": "23Na", "quadrupole_coupling_size_MHz": 2.04, "highest_NQR_line_MHz": 1.03}, "Al": {"Vzz_1e21_V_per_m2": 0.5, "asymmetry": 0.0, "Vzz_axis": "along c", "isotope": "27Al", "quadrupole_coupling_size_MHz": 1.78, "highest_NQR_line_MHz": 0.535}, "F1": {"Vzz_1e21_V_per_m2": 5.84, "asymmetry": 0.17}, "F2": {"Vzz_1e21_V_per_m2": 25.4, "asymmetry": 0.1}}}, "ground_state": {"method": "r²SCAN", "program": "dft", "energy_above_hull_meV_per_atom": 32, "magnetic_order": "ferromagnetic"}, "notes_on_the_results": {"notes": ["By Löwdin's projections, Al's p orbital along the axis of Vzz holds 0.36 electrons, and the two across it 0.39 each on average. These counts move charge from anions to cations, so they compare only between sites with like neighbours, and to about 0.03 electron. In our tests an imbalance of under 0.2 electron followed the gradient poorly."]}, "run_times": {"this_property": ["r²SCAN single point with electric field gradients (19 atoms, 160 k-points, spin-polarised): 15 s on 16 vCPUs (Intel Xeon).", "r²SCAN single point (19 atoms, 160 k-points, spin-polarised): 27 s on 16 vCPUs (Intel Xeon).", "Together these used 11 vCPU-minutes."]}}